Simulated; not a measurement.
{"formula": "BaCu4S3", "space_group": "Cmcm", "property": "lattice thermal conductivity", "of": {"temperature_K": 300}, "method": {"name": "harmonic phonons by finite displacements in r²SCAN", "program": "Our DFT code for the forces and phonopy 4.13 for the interpolation, with our own scripts for the force constants and sums", "known_error": "In our tests of r²SCAN, 11 of 136 crystals with a measured structure had an imaginary mode, and in 7 crystals whose lowest mode was at 20i to 73i cm⁻¹, VASP's lay within 9 cm⁻¹ of it."}, "notes": ["Wavevectors q are in the reciprocal axes of the conventional cell.", "The remaining notes are on the crystal's structure and ground state.", "r²SCAN puts Cu's and Ag's filled d levels too high, so such a compound's gap is typically 0.6 to 1.1 eV too narrow, and can close."], "caution": "Some of these results are doubtful; see the notes after them.", "values": {"conductivity_W_per_m_K": null}, "structure": {"cell": {"a": 3.93, "b": 14.476, "c": 10.099}, "sites": [["Ba", "4c", 0, 0.2544, 0.25], ["Cu", "8f", 0, 0.092, 0.5218], ["Cu", "8f", 0, 0.5026, 0.1267], ["S", "4c", 0, 0.9422, 0.25], ["S", "8f", 0, 0.3504, 0.5513]], "relaxed_in": "r²SCAN", "starting_structure": "a measured one from the Crystallography Open Database"}, "ground_state": {"method": "r²SCAN", "program": "our DFT code", "energy_above_hull_meV_per_atom": 9, "magnetic_order": "none"}, "notes_on_the_results": {"notes": ["No conductivity was calculated, since the Boltzmann equation needs every phonon to be real.", "With so small a gap the electrons are smeared by 0.15 eV, as a metal's are, which can put some of them across it.", "There are imaginary modes at 5 of the 6 wavevectors that were calculated. The lowest calculated mode is 24i cm⁻¹ at q = (0, 0, 1/2). It has 83% of its kinetic energy on Cu, and moves the atoms mostly along a. Cu moves furthest. So the crystal would probably distort at 0 K, unless zero-point motion prevents it. Heat can make such a structure stable, which harmonic phonons can't show."]}, "run_times": {"this_property": ["Our DFT code, r²SCAN single point (16 atoms, 192 k-points): 36 s on 4 vCPUs (AMD EPYC).", "Our DFT code, r²SCAN single point, 131 runs: from 20 s (16 atoms, 192 k-points) to 4.3 min (32 atoms, 192 k-points) on 16 vCPUs (AMD EPYC), summing to 4.4 h.", "phonopy, phonon spectrum and thermal properties from given force constants (16 atoms): 2 s on 4 vCPUs (AMD EPYC).", "phonopy, phonon density of states from given force constants (16 atoms): 2 s on 4 vCPUs (AMD EPYC).", "Together these used 70 vCPU-hours."]}}